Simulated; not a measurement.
{"formula": "HgCd2O3", "space_group": "R-3m", "property": "point defect", "of": {"defect": "F on O's site", "site": ["O", "3b", 0, 0, 0.5]}, "method": {"name": "HSE06 supercell at one k-point, with the atoms held where r²SCAN left them after a search in PBEsol, and corrected for its size", "program": "VASP 6.6.1, with our DFT code for the band gap and the permittivities, and pydefect 0.10.1 for the correction", "known_error": "Twenty donors' levels were 0.13 eV from measured ones on average, but the eight deeper than 0.1 eV were 0.3 off and the worst 1.2."}, "notes": ["Only the nearest neighbours are listed, so longer bonds may be left out.", "A shallow level's depth isn't the hybrid's own, since the model takes its mass and permittivity from the study in r²SCAN.", "The remaining notes are on the crystal's structure and ground state.", "The gap of an oxide of Zn, Cd, In or tetravalent Sn in r²SCAN is often half the real one."], "caution": "Some of these results are doubtful; see the notes after them.", "structure": {"cell": {"a": 3.42, "c": 26.827}, "sites": [["Hg", "3a", 0, 0, 0], ["Cd", "6c", 0, 0, 0.2161], ["O", "3b", 0, 0, 0.5], ["O", "6c", 0, 0, 0.0736]], "relaxed_in": "r²SCAN", "starting_structure": "a calculated one from the Alexandria database"}, "values": {"host_band_gap_eV": 1.31, "stable_charges": [1, 0], "further_charges_may_be_stable": true, "transition_levels": [{"charges": "+1/0", "above_valence_band_eV": 1.3, "below_conduction_band_eV": 0.02, "kind": "shallow donor"}]}, "ground_state": {"method": "r²SCAN", "program": "our DFT code", "energy_above_hull_meV_per_atom": 7, "magnetic_order": "none"}, "notes_on_the_results": {"notes": ["Charges from +1 to −1 were calculated, in a supercell of 54 atoms whose images lie 10.3 Å apart. There, at one mean-value k-point, away from Γ, VASP relaxed ten defect structures with PBEsol, and then, with r²SCAN, the best at each charge that the defect held. A relaxation stops, often at its first step in the second functional, once it is predicted to gain under 4 meV more in the first or 8 meV in the second, and that gain is counted. One that runs out of steps may have up to 50 meV left. The size correction (after Kumagai and Oba) uses a static permittivity of 11.8 to 12.6 by axis. Of two sites it is on the one that is lowest at a charge of +1, by 0.94 eV in PBEsol. Its other charges were started only there, and on another site its levels may differ.", "VASP then ran HSE06 on two of the defect's structures and on the perfect cell, with the atoms held. Those are the states that were stable in r²SCAN or might become so, and the hybrid hasn't tested any other charge. The valence-band top is the perfect cell's highest level, moved by r²SCAN's step from its k-point to the true top, and the gap of 1.3 eV is HSE06's by our DFT code. These values leave out spin–orbit coupling, which widens the ground state's gap by 0.03 eV.", "As the Fermi level rises through the gap, the defect's charge goes from +1 to 0. (+1/0) is shallow: no deeper state of its electron was found, and a hydrogen-like model with a calculated band mass of 0.2 free-electron masses binds it by roughly 0.019 eV. No negative state was found to be stable in the gap.", "Counting from the valence-band top, the study from r²SCAN's energies, in the same gap, has (+1/0) shallow, about 0.019 eV from the conduction-band bottom by a hydrogen-like model.", "At a charge of +1, it has 6 Cd at 2.46 to 2.49 Å, where O had 6 Cd at 2.38 Å.", "In HSE06 some of the charge is in a band at a charge of 0, so that state is left out.", "At a charge of −1 the extra electrons spread widely from each of the search's usual starting structures that settled in PBEsol, whose conduction band lies too low. So three distorted starting structures were relaxed again at a k-point where that band lies 0.93 eV higher. None gave a settled structure with those electrons localised in the gap. A DX centre isn't ruled out.", "These further numbers aren't settled. A state at a charge of 0 isn't counted, since some of the charge is in a band. If it is counted, then by HSE06's own states, at +1 and 0, (+1/0) lies 0.54 eV inside the conduction band. The energy of so spread an electron depends on the cell. At its one k-point, the perfect crystal's lowest empty level lies 0.91 eV above the conduction-band bottom, and the electron gains up to 0.16 eV by exchange with itself."]}, "run_times": {"this_property": ["Our DFT code, r²SCAN single point (6 atoms, 98 k-points): 15 s on 4 vCPUs (Intel Xeon).", "Our DFT code, HSE06 single point with band energies, 2 runs (6 atoms, 169 k-points): 24 s (bands at 1 k-point) and 40 s (bands at 3 k-points) on 16 vCPUs (AMD EPYC).", "Our DFT code, r²SCAN single point with band energies (6 atoms, 432 k-points, bands at 4 k-points): 6 s on 4 vCPUs (AMD EPYC).", "Our DFT code, r²SCAN DFPT Γ-point phonons, permittivity and Born charges with their ground state (6 atoms, 512 k-points, 1,352-point k-mesh for the density and further k-points of its own for the field's response): 15 min on 4 vCPUs (Intel Xeon Platinum 8488C).", "pydefect, finite-size charge corrections, 10 runs: 2 to 3 s each on 4 vCPUs, summing to 21 s.", "Its runs, timed or not, include those on the perfect crystal, and the semilocal search for the defect's structures."]}}